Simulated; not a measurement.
{"formula": "K2NaBP2", "space_group": "C2/m", "property": "phonon spectrum", "method": {"name": "harmonic phonons by finite displacements in r²SCAN+rVV10", "program": "The DFT code for the forces and phonopy 4.13 for the interpolation, with our own scripts for the force constants and sums", "known_error": "In our tests of r²SCAN on insulators without moments, the highest optical frequency at Γ, without any longitudinal shift, was typically 1.3% from the measured one (91 crystals) and the entropy at 298 K 1.2% (62), with nine in ten within about 6 and 4%, but one soft polar mode was 30% too low."}, "notes": ["The force constants are from frozen waves at 6 distinct wavevectors, on a superlattice that is at least 9 Å across.", "The LO–TO splitting is from Born charges and ε∞ found by perturbation theory with r²SCAN.", "The optical frequencies at Γ are without the shift of the longitudinal modes.", "On a superlattice under 10 Å across the displacements may be off by 5% or more, since it has few of the long waves on which they rest.", "The sums over the modes are given whether or not the crystal survives to each temperature, and leave out anharmonicity and thermal expansion.", "An instability between the calculated wavevectors could be missed, as could a weak one to a uniform strain.", "The Debye temperature is that of a Debye spectrum with the same mean frequency, and can lie far from the usual one, which rests on the sound waves.", "The dispersion's lines are in the reciprocal axes of the conventional cell, and run from Γ up to the wave that doubles the primitive cell. A point with * is interpolated, which is least sure for the lowest branches, and can make a real mode imaginary. At ζ = 0 the longitudinal modes have their shift for that direction. On a superlattice under 10 Å across, a low mode with * can be off by half or more, as one was in our test of HfVGe.", "Wavevectors q are in the reciprocal axes of the conventional cell.", "The remaining notes are on the crystal's structure and ground state.", "The gap in r²SCAN+rVV10 is typically 20 to 30% too narrow, by our tests."], "values": {"has_imaginary_modes": false, "highest_frequency_cm-1": 1177, "optical_frequencies_at_gamma_cm-1": [63, 66, 72, 73, 82, 90, 95, 102, 105, 118, 118, 118, 119, 128, 134, 139, 140, 151, 151, 177, 178, 199, 206, 208, 210, 353, 377, 382, 406, 499, 502, 1131, 1148], "highest_longitudinal_frequency_at_gamma_cm-1": 1177, "frequencies_at_zone_boundary_cm-1": {"q = (0, 0, 1/2)": [38, 39, 39, 47, 65, 66, 84, 86, 86, 88, 100, 102, 113, 118, 119, 120, 125, 134, 138, 146, 151, 154, 178, 186, 206, 210, 216, 218, 354, 377, 382, 406, 499, 502, 1149, 1156], "q = (1, 0, 1/2)": [47, 52, 55, 66, 73, 73, 76, 88, 93, 95, 95, 100, 106, 107, 109, 117, 134, 139, 142, 143, 152, 163, 172, 184, 200, 205, 208, 212, 356, 378, 383, 406, 500, 502, 1153, 1176], "q = (1, 0, 0)": [51, 52, 59, 65, 66, 69, 70, 82, 94, 94, 97, 105, 113, 115, 115, 119, 130, 130, 135, 150, 151, 158, 177, 184, 200, 202, 208, 212, 356, 378, 383, 406, 500, 503, 1150, 1176], "q = (1/2, 1/2, 0)": [51, 59, 66, 70, 73, 87, 90, 94, 97, 98, 103, 106, 107, 112, 125, 133, 133, 140, 142, 158, 162, 171, 173, 175, 194, 200, 202, 202, 355, 378, 384, 408, 498, 501, 1126, 1140], "q = (1/2, 1/2, 1/2)": [53, 66, 72, 76, 76, 79, 90, 90, 95, 96, 107, 108, 110, 112, 119, 123, 134, 139, 146, 158, 165, 170, 172, 174, 194, 200, 203, 203, 355, 378, 384, 408, 498, 501, 1127, 1140]}, "dispersion_cm-1": {"(ζ, 0, 0)": {"ζ = 0": [0, 0, 0, 63, 66, 73, 73, 90, 95, 97, 103, 105, 118, 118, 119, 121, 128, 138, 139, 140, 151, 152, 177, 179, 206, 208, 210, 227, 353, 378, 382, 406, 499, 502, 1136, 1174], "ζ = 1/2*": [27, 29, 50, 64, 65, 69, 78, 86, 91, 91, 99, 107, 111, 115, 118, 119, 126, 137, 139, 144, 151, 158, 176, 185, 201, 206, 212, 215, 354, 378, 383, 406, 500, 503, 1146, 1171], "ζ = 1": [51, 52, 59, 65, 66, 69, 70, 82, 94, 94, 97, 105, 113, 115, 115, 119, 130, 130, 135, 150, 151, 158, 177, 184, 200, 202, 208, 212, 356, 378, 383, 406, 500, 503, 1150, 1176]}, "(0, ζ, 0)": {"ζ = 0": [0, 0, 0, 63, 66, 72, 73, 82, 90, 95, 102, 105, 118, 118, 119, 119, 128, 134, 139, 140, 151, 170, 177, 178, 199, 208, 210, 240, 353, 377, 384, 408, 499, 502, 1131, 1148], "ζ = 1/2*": [48, 64, 68, 74, 78, 83, 87, 88, 94, 100, 101, 106, 111, 113, 123, 129, 136, 140, 142, 157, 165, 168, 172, 175, 196, 198, 201, 206, 355, 378, 384, 408, 498, 501, 1126, 1140], "ζ = 1": [51, 52, 59, 65, 66, 69, 70, 82, 94, 94, 97, 105, 113, 115, 115, 119, 130, 130, 135, 150, 151, 158, 177, 184, 200, 202, 208, 212, 356, 378, 383, 406, 500, 503, 1150, 1176]}, "(0, 0, ζ)": {"ζ = 0": [0, 0, 0, 63, 66, 73, 73, 85, 90, 95, 103, 105, 118, 118, 119, 125, 128, 136, 139, 140, 151, 151, 177, 186, 206, 208, 210, 224, 354, 377, 382, 406, 499, 502, 1148, 1157], "ζ = 1/4*": [20, 23, 37, 56, 58, 70, 80, 85, 89, 99, 102, 105, 107, 118, 118, 122, 127, 137, 139, 144, 151, 152, 177, 186, 206, 210, 211, 222, 354, 377, 382, 406, 499, 502, 1148, 1157], "ζ = 1/2": [38, 39, 39, 47, 65, 66, 84, 86, 86, 88, 100, 102, 113, 118, 119, 120, 125, 134, 138, 146, 151, 154, 178, 186, 206, 210, 216, 218, 354, 377, 382, 406, 499, 502, 1149, 1156]}}, "density_of_states": {"bin_width_cm-1": 100, "percent_of_modes": [27, 42, 8, 8, 6, 3, 0, 0, 0, 0, 0, 6]}, "mean_frequency_cm-1": 230, "mean_frequency_by_element_cm-1": {"K": 104, "Na": 159, "B": 565, "P": 223}, "debye_temperature_of_the_mean_frequency_K": 441, "widest_gap_cm-1": 621, "branch_groups": [{"branches": 28, "range_cm-1": [0, 240], "kinetic_energy_percent": {"K": 43, "P": 33, "Na": 21}}, {"branches": 1, "range_cm-1": [353, 356], "kinetic_energy_percent": {"B": 89}}, {"branches": 2, "range_cm-1": [377, 384], "kinetic_energy_percent": {"B": 88, "P": 10}}, {"branches": 1, "range_cm-1": [406, 408], "kinetic_energy_percent": {"B": 92}}, {"branches": 2, "range_cm-1": [498, 504], "kinetic_energy_percent": {"P": 100}}, {"branches": 2, "range_cm-1": [1125, 1177], "kinetic_energy_percent": {"B": 85, "P": 15}}], "zero_point_energy_meV_per_atom": 42.7, "vibrational_free_energy_meV_per_atom": {"50 K": 42, "100 K": 38, "200 K": 18, "298 K": -12, "600 K": -145, "1000 K": -377}, "vibrational_entropy_J_per_K_mol_atoms": {"50 K": 4.4, "100 K": 12.6, "200 K": 25.0, "298 K": 33.4, "600 K": 49.5, "1000 K": 61.8}, "isochoric_heat_capacity_J_per_K_mol_atoms": {"50 K": 8.3, "100 K": 15.2, "200 K": 20.1, "298 K": 21.9, "600 K": 23.8, "1000 K": 24.5}, "isochoric_specific_heat_at_298_K_J_per_g_K": 0.756, "mean_on_site_force_constant_N_per_m": {"K": 28, "Na": 38, "B": 292, "P": 171}, "rms_displacement_along_one_axis_at_298_K_Å": {"K": 0.168, "Na": 0.164, "B": 0.133, "P": 0.152}, "rms_displacement_along_one_axis_at_0_K_Å": {"K": 0.069, "Na": 0.075, "B": 0.07, "P": 0.065}, "rms_displacement_by_axis_at_298_K_Å": {"K": {"a": 0.188, "b": 0.152, "c": 0.16}, "Na": {"a": 0.166, "b": 0.161, "c": 0.171}, "B": {"a": 0.146, "b": 0.122, "c": 0.129}, "P": {"a": 0.155, "b": 0.157, "c": 0.141}}}, "structure": {"cell": {"a": 12.406, "b": 4.959, "c": 12.019, "beta": 120.44}, "sites": [["K", "4i", 0.3234, 0, 0.4086], ["K", "4i", 0.4844, 0, 0.8227], ["Na", "4i", 0.2022, 0, 0.8669], ["B", "2a", 0, 0, 0], ["B", "2c", 0, 0, 0.5], ["P", "4i", 0.0323, 0, 0.3722], ["P", "4i", 0.1654, 0, 0.0896]], "relaxed_in": "r²SCAN+rVV10", "starting_structure": "a measured one from the Crystallography Open Database"}, "ground_state": {"method": "r²SCAN+rVV10", "program": "dft", "energy_above_hull_meV_per_atom": 0, "magnetic_order": "none"}, "notes_on_the_results": {"notes": ["The zone's boundary is listed only where a wave doubles the cell. The softest mode there has 54% of its kinetic energy on K and 35% on P, and moves the atoms mostly along b."]}, "run_times": {"this_property": ["r²SCAN+rVV10 single point, 106 runs: from 8 s (12 atoms, 120 k-points) to 41 s (24 atoms, 60 k-points) on 16 vCPUs (AMD EPYC), summing to 39 min.", "r²SCAN DFPT permittivity and Born charges with their ground state (12 atoms, 72 k-points, further k-points of its own for the field's response): 28 s on 16 vCPUs (AMD EPYC).", "phonopy, phonon spectrum and thermal properties from given force constants (12 atoms): 4 s on 4 vCPUs (AMD EPYC).", "phonopy, phonon density of states from given force constants (12 atoms): 2 s on 4 vCPUs (AMD EPYC).", "phonopy, phonon dispersion from given force constants (12 atoms): 2 s on 4 vCPUs (AMD EPYC).", "Together these used 11 vCPU-hours."]}}